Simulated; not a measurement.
{"formula": "BaZnTe2O7", "space_group": "Ama2", "property": "point defect", "of": {"defect": "Ba vacancy"}, "method": {"name": "r²SCAN supercell at one k-point, searched from several starting structures in PBEsol, corrected for its size, and set against HSE06's band edges", "program": "VASP 6.6.1, with our DFT code for the band edges and the permittivity, and pydefect 0.10.1 for the correction"}, "notes": ["Charges from +2 to −2 were calculated, in a supercell of 88 atoms whose images lie 10.2 Å apart. There, at one mean-value k-point, away from Γ, VASP relaxed 15 defect structures with PBEsol, and then, with r²SCAN, the best at each charge that the defect held. A relaxation stops, often at its first step in the second functional, once it is predicted to gain under 4 meV more in the first or 8 meV in the second, and that gain is counted. One that runs out of steps may have up to 50 meV left. The size correction (after Kumagai and Oba) uses a static permittivity of 9.3 to 19.0 by axis.", "Two or more of the vacancy's holes can bond the anions around it in many ways, and the search began from few of those. In our tests on cations' vacancies a wider one lowered some states by over 1 eV, and changed the stable charges of 25 of 38, mostly by adding a positive one low in the gap. So at the charges that hold that many holes the energy may be too high, and a stable charge or a level may be missing or wrong.", "The remaining notes are on the crystal's structure and ground state.", "The gap of an oxide of Zn, Cd, In or tetravalent Sn in r²SCAN is often half the real one."], "caution": "Some of these results are doubtful; see the notes after them.", "structure": {"cell": {"a": 5.56, "b": 15.405, "c": 7.323}, "sites": [["Ba", "4b", 0.25, 0.2105, 0], ["Zn", "4b", 0.25, 0.1152, 0.4838], ["Te", "4b", 0.25, 0.4223, 0.7385], ["Te", "4b", 0.25, 0.4266, 0.2547], ["O", "4a", 0, 0, 0.1287], ["O", "4b", 0.25, 0.3654, 0.4985], ["O", "4b", 0.25, 0.4841, 0.9669], ["O", "8c", 0.006, 0.1443, 0.6894], ["O", "8c", 0.0061, 0.3442, 0.8092]], "relaxed_in": "r²SCAN", "starting_structure": "a measured one from the Crystallography Open Database"}, "values": {"host_band_gap_eV": 3.57, "stable_charges": [0, -2], "further_charges_may_be_stable": true, "transition_levels": [{"charges": "0/-2", "above_valence_band_eV": 0.47, "below_conduction_band_eV": 3.11}], "formation_energy_with_fermi_level_at_valence_band_top_eV": {"+1": 5.98, "0": 5.75, "-2": 6.67}, "formation_energy_with_fermi_level_in_mid_gap_eV": 3.1, "growth_for_these_energies": {"favours_the_defect": "most", "chemical_potentials_from_elements_at_0_K_eV": {"Ba": -6.58}, "in_equilibrium_with": ["O₂ gas at 1000 K and 1 bar", "solid TeO₂ from the Materials Project", "solid Zn₂Te₃O₈ from the Materials Project"]}, "opposite_growth": {"chemical_potentials_from_elements_at_0_K_eV": {"Ba": -5.62}, "in_equilibrium_with": ["solid Ba₃Te₄O₁₁ from the Materials Project", "solid Zn₃TeO₆ (structure by analogy)", "solid Ba₂ZnTeO₆ from the Materials Project"], "adds_to_formation_energy_eV": 0.96}}, "ground_state": {"method": "r²SCAN", "program": "our DFT code", "energy_above_hull_meV_per_atom": 0, "magnetic_order": "none"}, "notes_on_the_results": {"notes": ["Aligned by the mean electrostatic potential, HSE06's valence-band top lies 0.92 eV below r²SCAN's, and its conduction-band bottom 0.29 eV above r²SCAN's, whose gap is 2.36 eV with the supercell's settings. These values leave out spin–orbit coupling, which hardly changes the ground state's gap. Unless it is said below, a deep level stays put while those edges move, so its depth changes by that edge's shift.", "The level (0/−2) is where those two charges cross, but the charge −1 may be stable between them, since its hole might trap itself in so polar a crystal, and no distortion that would trap it was calculated. The charge of 0 may not be stable at all, since the state at a charge of −1 may lie lower. No positive state was found to be stable in the gap (though the crossing (+1/0) lies only 0.24 eV inside the valence band).", "At a charge of 0, one O atom nearby moves 1.1 Å, and then has 1 O at 1.52 Å. At a charge of −2, its 10 nearest O (at first 2.80 to 3.02 Å away) move about 0.1 Å outwards.", "These further numbers aren't settled. A state at a charge of −1 isn't counted, since a carrier might trap itself more deeply. If it is counted, then by r²SCAN's own states, at +1, 0, −1 and −2, the metastable (−1/−2) lies 0.12 eV above the valence-band top. A carrier in a wide orbital is counted from its band edge there, and moves with it from r²SCAN to HSE06. The energy of so spread a hole depends on the cell. At its one k-point, the perfect crystal's highest filled level lies 0.29 eV below the valence-band top.", "O₂ is taken as no richer than at 1000 K and 1 bar, and all else is at 0 K. With the Fermi level less than 0.24 eV below the conduction-band bottom its energy is below zero, so it would form until it had pushed the Fermi level back.", "At a charge of +1, where it isn't stable, the last carriers may be the band's own, which only so small a cell holds near the defect. The level (0/−2) lies inside r²SCAN's own valence band, and would leave the gap if it moved with that edge to HSE06's. Only the nearest neighbours are listed, so longer bonds may be left out. HSE06 often makes so wide a gap too narrow, by a few tenths of an eV or, in the widest, by over 2 eV, so levels may lie further from one edge or both than is given, and one just inside the true gap may be missed. The edges' error also passes into the formation energies of charged states, and of those with a shallow or localised carrier."], "on_the_method": {"known_error": "This sort of defect wasn't checked systematically, but donors' levels deeper than 0.1 eV were 0.4 eV from measured ones on average, and anion vacancies' 0.6 eV; formation energies were 0.5 eV off for Schottky and Frenkel pairs, nearly all in halides, and a like calculation of neutral oxygen vacancies was 0.8 eV off."}}, "run_times": {"this_property": ["Our DFT code, r²SCAN single point (22 atoms, 36 k-points): 19 s on 4 vCPUs (AMD EPYC).", "Our DFT code, HSE06 single point with band energies (22 atoms, 36 k-points, bands at 2 k-points): 2.7 min on 16 vCPUs (AMD EPYC).", "Our DFT code, r²SCAN single point with band energies (22 atoms, 64 k-points, bands at 4 k-points): 25 s on 4 vCPUs (AMD EPYC).", "Our DFT code, r²SCAN DFPT Γ-point phonons, permittivity and Born charges with their ground state (22 atoms, 48 k-points, further k-points of its own for the field's response): 2.1 min on 16 vCPUs (AMD EPYC).", "pydefect, finite-size charge corrections, 15 runs: 2 to 4 s each on 4 vCPUs, summing to 43 s.", "Its runs, timed or not, include those on the perfect crystal, and any on an element, but not those behind its hull of competing phases."]}}